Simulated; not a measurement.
{"formula": "SrIrPdGaSn", "space_group": "P4/nmm", "property": "plasma frequency and Fermi velocity", "method": {"name": "r²SCAN", "program": "The DFT code and BoltzTraP2 26.3.1", "known_error": "In our tests on 28 metals, its plasma frequencies missed the measured ones by 13% in the median and were mostly too high, most of all in the magnets Fe and FeSn, at 1.7 and 2.6 times the measured."}, "notes": ["BoltzTraP2 interpolated the bands from 252 irreducible k-points. The sums over the Fermi surface are at 300 K, without spin–orbit coupling. The plasma frequency is Drude's, unscreened. All electrons are taken to have one mean free path λ, which isn't calculated. Correlations that make electrons heavier are left out."], "values": {"plasma_frequency_eV": 4.2, "rms_fermi_velocity_1e5_m_per_s": 5.13, "resistivity_times_mean_free_path_1e-16_ohm_m2": 15.0, "lowest_plasma_frequency_eV": 3.45, "highest_plasma_frequency_eV": 4.53, "resistivity_times_mean_free_path_along_best_axis_1e-16_ohm_m2": 12.8, "resistivity_times_mean_free_path_along_worst_axis_1e-16_ohm_m2": 22.9}, "structure": {"origin_choice": 2, "cell": {"a": 4.565, "c": 10.191}, "sites": [["Sr", "2c", 0.25, 0.25, 0.2585], ["Ir", "2c", 0.25, 0.25, 0.6055], ["Pd", "2a", 0.75, 0.25, 0], ["Ga", "2b", 0.75, 0.25, 0.5], ["Sn", "2c", 0.25, 0.25, 0.8634]], "relaxed_in": "r²SCAN", "starting_structure": "a calculated one from the Open Quantum Materials Database"}, "ground_state": {"method": "r²SCAN", "program": "dft", "energy_above_hull_meV_per_atom": 47, "magnetic_order": "none"}, "notes_on_the_results": {"notes": ["The plasma frequency is 4.53 eV in the ab plane and 3.45 along c, with a root mean square of 4.20. On their own k-mesh, these sums have 0.55 states per eV and atom at the Fermi level.", "The resistivity times λ is 12.8 × 10⁻¹⁶ Ω m² in the ab plane and 22.9 along c, with a harmonic mean of 15.0."]}, "run_times": {"this_property": ["r²SCAN single point with band energies (10 atoms, 216 k-points, bands at 50 k-points): 41 s on 4 vCPUs (AMD EPYC).", "r²SCAN single point with band energies, 4 runs (10 atoms, 216 k-points): from 12 s (bands at 105 k-points) to 23 s (bands at 320 k-points) on 16 vCPUs (AMD EPYC), summing to 74 s.", "BoltzTraP2, band interpolation and Boltzmann transport, 3 runs (10 atoms, 9 bands): from 5 s (50 irreducible k-points) to 5 s (252 irreducible k-points) on 4 vCPUs (AMD EPYC), summing to 15 s.", "Together these used 23 vCPU-minutes."]}}